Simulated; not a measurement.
{"material": "amorphous Ta₆₃Ti₃₇ oxide", "family": "optical oxide films and glasses", "design": {"base": "Ta", "second": "Ti", "second_percent": 37, "third": null, "third_percent": 0, "fourth": null, "fourth_percent": 0}, "nominal_atomic_percent": {"O": 69.83, "Ta": 19.0, "Ti": 11.16}, "method": "One cell of this glass, which learned potentials quenched from the melt and DFT then relaxed. One cell's values scatter about the glass's. Springs kept the hot anions from pairing. So fast a quench leaves more disorder than a real glass has, and the composition may really crystallise or unmix. VASP then calculated the cells in r²SCAN+rVV10 at one k-point, without spin. A cell counts as relaxed if no force is over 0.15 eV/Å. A learned potential proposes how the ions follow a strain or a field, and directions in which it slides are pinned. That can leave one cell's modulus a fifth too high. The moduli are Voigt's averages, an upper bound. Neighbours are counted within 1.32 times the cation's usual distance to its three nearest anions, and their means are over the cations. The mean bond length averages each kind of bond's median. The formation energy is from the elements' crystals and molecules, whose runs had their own cutoff and k-meshes, with no correction. The electrons' responses are plain r²SCAN's. The spectrum is of independent electrons on a finer mesh, with the empty bands raised by HSE06's shift. Tauc's line is fitted where α is 30,000 to 200,000 per cm, and no gap is given where it ends well below the cells' lowest transitions. The index is at 633 nm, from ε∞ in a finite field, with that spectrum's dispersion.", "check_against_measurements": {"summary": "Against measurements on dense films and bulk glasses of oxides and oxynitrides, this method's mean error, and its root-mean-square error in a change, were: density 1% low and 5% (45 cases); Young's modulus 18% low and 21% (29 cases); index 1% high and 3% (34 cases); dielectric constant κ 3% low and 37% (76 cases); Tauc gap 13% low and 23% (31 cases, and 1 with no value). Over amorphous materials of all sorts, they were 1% high and 2% for 50 bond lengths, and 1% high and 13% for 53 coordination numbers. No formation energy or thermal conductivity was compared.", "properties": {"density": {"bar": "met", "least_change_taken_as_resolved": "12%"}, "Young's modulus": {"bar": "missed, with an error in a change of 21% (23% among films), against a bar of 11% and 64% for predicting no change", "least_change_taken_as_resolved": "26%"}, "refractive index": {"bar": "missed, with an error in a change of 4.1% among films, against a bar of 3.5% and 19% for predicting no change", "least_change_taken_as_resolved": "7%"}, "dielectric constant κ": {"bar": "missed, with an error in a change of 37% (45% among films), against a bar of 15% and 90% for predicting no change", "least_change_taken_as_resolved": "57%"}, "Tauc gap": {"bar": "missed, with an error in a change of 23%, against a bar of 9% and 39% for predicting no change", "least_change_taken_as_resolved": "26%"}, "mean bond length": {"bar": "missed, with an error in a change of 2.7% among films, against a bar of 2% and 22% for predicting no change", "least_change_taken_as_resolved": "4%"}, "mean coordination number": {"bar": "missed, with an error in a change of 13% (15% among films), against a bar of 10% and 69% for predicting no change", "least_change_taken_as_resolved": "17%"}}}, "atoms_in_the_cell": {"O": 72, "Ta": 20, "Ti": 11}, "density_g_per_cm3": 6.241, "youngs_modulus_gpa": 87.982, "mean_coordination": 5.387, "mean_bond_length_angstrom": 1.925, "formation_energy_ev_per_atom": -3.108, "static_dielectric_constant": 19.574, "refractive_index": 2.161, "tauc_gap_ev": 4.328, "bulk_modulus_gpa": 57.71, "shear_modulus_gpa": 35.309, "electronic_dielectric_constant": 4.454, "hse06_gap_between_levels_at_gamma_ev": 4.449, "failures": [], "structure_from_the_learned_potential": {"cubic_cell_side_angstrom": 11.217, "positions_angstrom": {"O": [[9.502, 6.102, 9.923], [7.098, 5.672, 10.706], [0.399, 5.629, 0.304], [8.324, 8.794, 10.079], [0.379, 8.289, 9.335], [3.865, 8.261, 2.729], [9.115, 8.108, 7.732], [4.591, 3.567, 4.028], [4.623, 5.098, 6.607], [3.949, 7.286, 7.856], [1.784, 7.884, 0.506], [10.255, 8.32, 0.544], [7.52, 3.561, 8.052], [10.972, 3.599, 9.665], [5.851, 6.33, 2.622], [0.188, 3.574, 2.272], [4.018, 2.276, 6.404], [3.801, 1.964, 9.41], [9.848, 3.167, 4.127], [5.067, 9.6, 0.549], [2.62, 5.558, 4.902], [0.016, 6.142, 7.812], [10.077, 0.991, 3.074], [6.617, 2.116, 1.79], [7.962, 4.521, 3.401], [6.08, 9.392, 9.414], [7.187, 2.151, 4.485], [6.987, 0.311, 11.025], [8.334, 10.883, 4.614], [4.118, 10.318, 7.753], [11.082, 1.204, 5.291], [5.992, 1.234, 7.906], [1.351, 7.905, 3.722], [6.342, 2.972, 10.42], [2.166, 0.637, 7.293], [1.744, 8.497, 6.874], [1.012, 1.603, 11.102], [7.008, 7.817, 0.745], [0.44, 10.541, 1.298], [10.927, 10.031, 7.125], [2.051, 5.895, 9.563], [8.889, 3.475, 0.966], [8.035, 10.838, 7.944], [2.376, 10.203, 11.013], [8.68, 1.889, 9.657], [10.901, 1.51, 8.321], [6.135, 9.447, 3.63], [2.787, 4.104, 0.002], [4.115, 6.978, 0.272], [8.793, 6.081, 1.595], [9.478, 0.955, 0.531], [4.217, 7.557, 5.331], [2.618, 5.868, 2.324], [1.605, 1.24, 2.702], [1.784, 3.081, 4.782], [3.493, 10.008, 5.111], [8.487, 7.724, 3.743], [3.159, 10.455, 2.152], [6.311, 8.56, 6.784], [6.548, 6.244, 8.069], [8.142, 10.093, 1.7], [5.136, 4.456, 0.886], [3.761, 1.658, 0.869], [10.922, 10.776, 10.034], [2.34, 4.302, 7.288], [4.908, 0.693, 3.623], [10.58, 5.936, 3.298], [8.851, 1.692, 6.588], [6.81, 6.156, 5.25], [10.621, 7.674, 5.612], [4.654, 4.546, 9.301], [10.126, 9.485, 3.245]], "Ta": [[4.337, 3.066, 10.991], [7.53, 9.117, 8.152], [4.109, 1.053, 7.81], [0.479, 2.362, 3.681], [8.895, 1.467, 4.755], [6.616, 4.738, 9.126], [3.401, 8.87, 0.971], [6.832, 9.674, 11.124], [0.011, 5.348, 9.582], [10.988, 8.035, 7.511], [8.808, 7.201, 0.071], [3.413, 3.904, 5.48], [3.503, 8.873, 6.689], [10.678, 7.741, 3.82], [3.363, 5.486, 8.207], [9.641, 4.433, 2.458], [7.774, 2.045, 0.276], [2.23, 5.892, 0.532], [0.373, 0.51, 6.984], [2.111, 0.584, 0.993]], "Ti": [[7.383, 6.199, 3.539], [5.722, 6.171, 0.839], [7.918, 9.507, 3.462], [0.439, 9.3, 10.838], [7.783, 1.613, 8.062], [9.984, 10.86, 1.885], [2.895, 6.966, 3.842], [10.62, 1.38, 10.157], [4.419, 10.141, 3.594], [5.683, 6.792, 6.416], [5.741, 2.243, 3.404]]}}, "structure_relaxed_by_dft": {"cubic_cell_side_angstrom": 11.212, "positions_angstrom": {"O": [[9.491, 6.09, 9.906], [7.107, 5.72, 10.71], [0.393, 5.599, 0.3], [8.319, 8.779, 10.089], [0.363, 8.255, 9.339], [3.866, 8.264, 2.735], [9.114, 8.112, 7.735], [4.592, 3.583, 4.016], [4.626, 5.108, 6.597], [3.965, 7.295, 7.863], [1.767, 7.868, 0.511], [10.248, 8.317, 0.57], [7.57, 3.591, 8.051], [10.945, 3.583, 9.672], [5.843, 6.332, 2.641], [0.185, 3.571, 2.26], [4.009, 2.278, 6.386], [3.817, 1.961, 9.412], [9.832, 3.168, 4.113], [5.068, 9.598, 0.587], [2.615, 5.575, 4.91], [0.026, 6.118, 7.79], [10.042, 0.994, 3.063], [6.569, 2.163, 1.752], [7.95, 4.526, 3.406], [6.076, 9.377, 9.429], [7.177, 2.14, 4.448], [6.967, 0.319, 11.039], [8.326, 10.86, 4.634], [4.129, 10.315, 7.777], [11.055, 1.197, 5.278], [5.991, 1.267, 7.879], [1.359, 7.926, 3.722], [6.353, 2.986, 10.389], [2.161, 0.64, 7.285], [1.747, 8.455, 6.879], [1.018, 1.6, 11.086], [7.02, 7.827, 0.784], [0.451, 10.523, 1.298], [10.942, 10.011, 7.127], [2.056, 5.875, 9.568], [8.875, 3.481, 0.966], [8.025, 10.848, 7.966], [2.38, 10.194, 10.989], [8.676, 1.884, 9.662], [10.871, 1.497, 8.317], [6.13, 9.422, 3.605], [2.814, 4.091, 0.016], [4.102, 6.975, 0.274], [8.791, 6.07, 1.595], [9.475, 0.964, 0.54], [4.23, 7.56, 5.337], [2.625, 5.871, 2.324], [1.583, 1.232, 2.693], [1.791, 3.084, 4.77], [3.514, 10.021, 5.122], [8.493, 7.727, 3.732], [3.122, 10.434, 2.156], [6.291, 8.578, 6.788], [6.533, 6.261, 8.089], [8.134, 10.093, 1.706], [5.162, 4.467, 0.878], [3.762, 1.642, 0.868], [10.905, 10.754, 10.05], [2.356, 4.293, 7.284], [4.904, 0.69, 3.565], [10.597, 5.94, 3.272], [8.85, 1.701, 6.582], [6.847, 6.176, 5.278], [10.615, 7.666, 5.597], [4.673, 4.553, 9.303], [10.132, 9.5, 3.24]], "Ta": [[4.36, 3.054, 10.988], [7.52, 9.122, 8.159], [4.104, 1.052, 7.802], [0.471, 2.361, 3.68], [8.887, 1.458, 4.743], [6.643, 4.74, 9.142], [3.387, 8.862, 0.965], [6.829, 9.672, 11.147], [0.008, 5.332, 9.564], [10.992, 8.019, 7.496], [8.792, 7.188, 0.067], [3.408, 3.906, 5.476], [3.51, 8.871, 6.698], [10.676, 7.746, 3.8], [3.381, 5.486, 8.205], [9.641, 4.433, 2.457], [7.778, 2.042, 0.267], [2.229, 5.879, 0.529], [0.364, 0.508, 6.974], [2.113, 0.575, 0.989]], "Ti": [[7.38, 6.199, 3.561], [5.718, 6.178, 0.856], [7.908, 9.5, 3.465], [0.435, 9.27, 10.839], [7.778, 1.638, 8.053], [9.987, 10.85, 1.877], [2.899, 6.974, 3.844], [10.62, 1.372, 10.152], [4.412, 10.13, 3.585], [5.688, 6.792, 6.433], [5.723, 2.252, 3.379]]}}, "run_times": ["melt and quench on the learned potential PET-MAD-S 1.6 (with VASP's single points, to correct its pressure), 5 runs (96 to 103 atoms): 6,305 to 7,083 s each on 4 vCPUs (Intel Xeon).", "r²SCAN+rVV10 relaxation in VASP, 6 runs (96 to 103 atoms): 737 to 2,125 s each on 16 vCPUs (AMD EPYC).", "r²SCAN response to a field in VASP, 4 runs (96 to 103 atoms): 1,374 to 3,543 s each on 16 vCPUs (AMD EPYC, Intel Xeon).", "r²SCAN+rVV10 force constants in VASP, 4 runs (96 to 103 atoms): 608 to 1,209 s each on 16 vCPUs (AMD EPYC).", "r²SCAN+rVV10 elastic constants in VASP, 6 runs (96 to 103 atoms): 835 to 1,328 s each on 16 vCPUs (AMD EPYC, Intel Xeon).", "HSE06 levels in VASP, 4 runs (96 to 103 atoms): 181 to 357 s each on 16 vCPUs (AMD EPYC).", "r²SCAN optical spectrum in VASP, 4 runs (96 to 103 atoms): 520 to 1,040 s each on 16 vCPUs (AMD EPYC).", "r²SCAN response to a field in VASP (again, by damped steps, as the Born charges had missed their sum rule) (103 atoms): 3,662 s on 16 vCPUs (AMD EPYC).", "melt and quench on the learned potential PET-MAD-S 1.6 (96 atoms): 4,000 s on 4 vCPUs (Intel Xeon)."]}